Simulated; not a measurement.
{"property": "segregation of a dopant, solute or vacancy to a planar fault", "host": "Ru", "host_structure": "hcp", "fault": "I1 stacking fault on (0 0 0 1)", "guest": "Pb on a site of Ru", "series": ["Guests on sites of Ru at the I1 stacking fault on (0 0 0 1) in hcp Ru"], "definition": "A segregation energy is that of the cell with the guest at a site, less that with it at the reference, 10.7 Å from the fault's middle. A negative one means that the fault binds the guest.", "method": "r²SCAN, with plane waves and PAW, in a fixed periodic cell of 132 sites, in which the faults lie 23 Å apart and the guest 9.4 Å from its images. The learned potential PET-MAD, which knows no charge, relaxed 15 starts, with the guest or its neighbours pushed off each site. r²SCAN relaxed every atom, from each ideal site, keeping each start's symmetry. The plane waves faded out smoothly about a cutoff of 450 eV, with Gaussian smearing of 0.2 eV, and energies are taken to zero width. It was relaxed on 4×4×1 k-points, and its energy is on 7×7×2. The DFT code's search for lower electronic states ran on each final structure, on the coarser mesh, and included magnetic ones. PBEsol and RPBE repeated the main sites as single points on r²SCAN's structures, at 360 and 360 eV. The structures were scaled by 0.996 for PBEsol and 1.011 for RPBE, which brings the pure host to that functional's own volume. There is no spin–orbit coupling, and no vibration or temperature. Neighbours are listed out to 3.22 Å, or to 1.22 times the nearest one's distance if that is more.", "known_errors": "No segregation energy has been checked directly. The changes that they imply in an intrinsic fault's energy missed their check against four measured alloys of Cu and Ag, with 5 to 10% of solute: all fell, as measured, but the median error was 75% (8 mJ/m²), and the three of Cu fell too far. Wider or longer cells, or denser k-meshes, moved the energies of ten substitutional solutes in nonmagnetic elemental metals by 0.005 eV (5%) on average, and at most by 0.02. Larger cells weren't tried in compounds. A search with three times the starts and no symmetry changed one of 13 cases drawn at random, none of them an interstitial, by over 0.01 eV. That was Ni in TiN, by 0.06, which can leave its site in several directions. A metal's expansion is an estimate, corrected by the finer mesh's stress and a guessed stiffness, and can differ by 0.05 Å from its relaxed structure's.", "doubts": ["Some of these results are doubtful; see the notes after them."], "segregation_energy_on_the_site_nearest_the_fault's_middle_eV": {"r2SCAN": -0.7, "PBEsol": -0.662, "RPBE": -0.651}, "agreement": "The methods agree on the sign. They span 0.049, or 7% of their mean size.", "sites": [{"height_ang": 0.0, "segregation_energy_eV": {"r2SCAN": -0.7, "PBEsol": -0.662, "RPBE": -0.651}, "r2SCAN": {"without_the_guest": {"stacking": "cubic", "neighbours_ang": "6 Ru at 2.673, 6 Ru at 2.704", "bader_charge_e": -0.01}, "neighbours_ang": "6 Ru at 2.758, 6 Ru at 2.824", "move_off_the_site_ang": 0.0, "bader_charge_e": 0.31, "segregation_on_the_coarser_mesh_eV": -0.702}}, {"height_ang": -2.17, "segregation_energy_eV": {"r2SCAN": -0.444, "PBEsol": -0.423, "RPBE": -0.409}, "r2SCAN": {"without_the_guest": {"stacking": "hexagonal", "neighbours_ang": "3 Ru at 2.622, 3 Ru at 2.673, 6 Ru at 2.704", "bader_charge_e": 0.0}, "neighbours_ang": "3 Ru at 2.763, 3 Ru at 2.771, 6 Ru at 2.777", "move_off_the_site_ang": 0.07, "bader_charge_e": 0.32, "segregation_on_the_coarser_mesh_eV": -0.458}}, {"height_ang": -4.28, "segregation_energy_eV": {"r2SCAN": 0.161}, "r2SCAN": {"without_the_guest": {"stacking": "hexagonal", "neighbours_ang": "3 Ru at 2.622, 3 Ru at 2.643, 6 Ru at 2.704", "bader_charge_e": 0.01}, "neighbours_ang": "6 Ru at 2.737, 6 Ru at 2.775", "move_off_the_site_ang": 0.02, "bader_charge_e": 0.35, "segregation_on_the_coarser_mesh_eV": 0.146}}, {"height_ang": -8.55, "segregation_energy_eV": {"r2SCAN": -0.089}, "r2SCAN": {"without_the_guest": {"stacking": "hexagonal", "neighbours_ang": "3 Ru at 2.641, 3 Ru at 2.649, 6 Ru at 2.704", "bader_charge_e": 0.0}, "neighbours_ang": "4 Ru at 2.745, 2 Ru at 2.748, 6 Ru at 2.780", "move_off_the_site_ang": 0.01, "bader_charge_e": 0.33, "segregation_on_the_coarser_mesh_eV": -0.122}}, {"height_ang": -10.68, "role": "the reference", "stands_at_eV": 0.0, "r2SCAN": {"without_the_guest": {"stacking": "hexagonal", "neighbours_ang": "6 Ru at 2.640, 6 Ru at 2.704", "bader_charge_e": 0.0}, "neighbours_ang": "1 Ru at 2.736, 4 Ru at 2.744, 1 Ru at 2.748, 6 Ru at 2.777", "move_off_the_site_ang": 0.01, "bader_charge_e": 0.34}}], "change_in_the_fault's_energy_for_each_percent_of_those_sites_mJ_per_m2": {"about": "It's an estimate for dilute guests spread at random, with no segregation. One part sums the energies on the 5 atomic planes of Ru nearest the fault, and is uncertain by about 11.3, from the reference alone. The other is from the fault's own stress, as each per cent changes the lattice by +0.205%, taken as alike along all axes.", "r2SCAN": -29.2, "its_parts": {"from_the_sites": -32.1, "from_the_lattice": 2.9}}, "relaxation_volume_at_the_reference_from_the_cell's_pressure_r2SCAN_ang3": 8.3, "clean_fault_r2SCAN": {"energy_mJ_per_m2": 353, "expansion_along_the_normal_ang": 0.04, "volume_for_each_site_ang3": 13.52}, "perfect_crystal_r2SCAN": {"space_group": "P6_3/mmc (194)", "unstrained_cell_to_which_the_indices_refer": {"a_ang": 2.704, "b_ang": 2.704, "c_ang": 4.263, "alpha": 90.0, "beta": 90.0, "gamma": 120.0}, "bulk_modulus_at_fixed_shape_and_sites_GPa": 338}, "structures_r2SCAN": {"about": "The atoms are those nearest the guest, in Å from it, with z along the fault's normal.", "cell_ang": [[8.113, -4.684, 0.0], [0.0, 9.368, 0.0], [-1.352, 0.781, 23.483]], "at_a_height_of_0.0_ang": ["Pb 0.000 0.000 0.000", "Ru 0.005 1.598 -2.248", "Ru 1.381 0.803 2.248", "Ru -1.381 -0.803 -2.248", "Ru -0.005 -1.598 2.248", "Ru -1.386 0.800 2.248", "Ru 1.386 -0.800 -2.248", "Ru 2.823 0.002 0.002", "Ru 1.410 -2.445 0.002", "Ru -2.823 -0.002 -0.002", "Ru -1.410 2.445 -0.002", "Ru 1.413 2.448 0.000", "Ru -1.413 -2.448 0.000", "Ru 2.693 -1.555 2.172", "Ru -2.693 1.555 -2.172", "Ru -0.003 3.118 2.172", "Ru 2.701 1.556 -2.172", "Ru -2.701 -1.556 2.172", "Ru 0.003 -3.118 -2.172", "Ru 0.006 -0.003 -4.298", "Ru -0.006 0.003 4.298", "Ru 1.346 -3.899 2.186", "Ru -1.346 3.899 -2.186", "Ru 1.356 3.901 -2.185", "Ru 2.700 3.125 2.185", "Ru -2.700 -3.125 -2.185", "Ru -1.356 -3.901 2.185", "Ru 2.709 -3.123 -2.183", "Ru 4.059 -0.784 -2.183", "Ru -4.059 0.784 2.183"], "at_the_reference": ["Pb 0.000 0.000 0.000", "Ru -1.387 0.801 2.219", "Ru 1.398 0.802 2.219", "Ru 0.004 -1.612 2.219", "Ru 1.384 0.808 -2.228", "Ru -0.008 -1.603 -2.228", "Ru -1.394 0.805 -2.227", "Ru 2.776 -0.006 -0.004", "Ru 1.393 -2.401 -0.004", "Ru 1.382 2.410 -0.005", "Ru -1.396 -2.402 -0.005", "Ru -2.778 -0.007 -0.008", "Ru -1.383 2.409 -0.008", "Ru -2.699 -1.565 2.133", "Ru 0.006 3.119 2.133", "Ru 2.698 -1.557 -2.142", "Ru 2.710 -1.564 2.134", "Ru -2.708 -1.559 -2.143", "Ru -0.004 3.125 -2.143", "Ru 0.005 -0.003 4.270", "Ru -0.009 0.005 -4.271", "Ru -4.054 0.781 2.141", "Ru -2.703 3.121 2.141", "Ru 4.055 0.786 -2.152", "Ru 1.347 -3.905 -2.152", "Ru 1.357 -3.912 2.143", "Ru -2.715 3.129 -2.152", "Ru 4.053 2.341 -0.006", "Ru -0.001 -4.680 -0.006", "Ru -4.055 2.341 -0.005"]}, "notes_on_the_results": {"doubts": ["The two farthest sites differ by 0.089 eV, or 13% of the largest energy near the fault, so the reference is that uncertain."]}, "run_times": ["r²SCAN relaxation of the perfect crystal, in the DFT code (2 atoms): 19 s on 8 vCPUs (AMD EPYC).", "r²SCAN relaxation of a fault, with single points of it and of the perfect crystal, in the DFT code (11 atoms): 214 s on 16 vCPUs (AMD EPYC).", "a search of a guest's sites and forms on the learned potential PET-MAD (132 atoms): 47 s on 16 vCPUs (AMD EPYC).", "r²SCAN runs of the wide cell without a guest, in the DFT code, 2 runs (132 atoms): 179 to 324 s each on 16 vCPUs (AMD EPYC).", "r²SCAN relaxation and single point of a guest at one site, in the DFT code, 5 runs (132 atoms): 1,716 to 2,322 s each on 16 vCPUs (AMD EPYC, Intel Xeon).", "PBEsol search for the perfect crystal's volume, in the DFT code (2 atoms): 7 s on 8 vCPUs (AMD EPYC).", "PBEsol single points on r²SCAN's structures, in the DFT code, 3 runs (132 atoms): 700 to 947 s each on 16 vCPUs (AMD EPYC).", "RPBE search for the perfect crystal's volume, in the DFT code (2 atoms): 9 s on 8 vCPUs (AMD EPYC).", "RPBE single points on r²SCAN's structures, in the DFT code, 3 runs (132 atoms): 535 to 828 s each on 16 vCPUs (AMD EPYC, Intel Xeon)."]}